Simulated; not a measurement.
{"formula": "Hf2Ni3Al5", "space_group": "Cmc2_1", "property": "orbital make-up of the electronic states", "method": {"name": "r²SCAN, with Löwdin's projections of the states", "program": "our DFT code", "known_error": "In our tests on 61 crystals, our DFT code and VASP agreed within 0.05 eV on a centre and 1 point on a share nine times in ten, but another choice of orbitals often changes a share by 10 to 60% of itself, and typically moves a centre by 0.1 eV, or by 0.3 for an early metal's d and 0.7 for a metal's p."}, "notes": ["Our DFT code projects the states on free atoms' orbitals, made orthogonal by Löwdin's method, and our own script averages over energy, so counts and shares are approximate.", "A shell's centre is the mean energy of the middle 80% of its filled states, over all its element's atoms, and its marks are the means around their 10% and 90% points. Its count includes its share of the bonds, so a formally empty shell has one too.", "Energies are from the Fermi level, and states are counted down to −12 eV, or −17 for Hf 5d and Al 3p. A shell may have gaps between its marks, so its centre is a mean and needn't be a level. Weight in a distant band can pull a mark far out, and the centre too.", "Densities of states are of both spins, and are converged to about 5%, except beside narrow peaks and in dips. Those at the Fermi level are averaged over about 0.1 eV, so beside a steep edge they take in its tail.", "The rest of the states lies in shells that aren't named, such as most elements' outer s, or in no orbital, as between the atoms. Most metals' empty p shells aren't projected on, so their neighbours' counts and shares take in part of that weight.", "These states are calculated without spin–orbit coupling, which would split Hf 5d."], "values": {"filled_shells": {"Hf 5d": {"electrons_per_atom": 3.2, "centre_eV": -2.47, "lower_mark_eV": -5.8, "upper_mark_eV": -0.4}, "Ni 3d": {"electrons_per_atom": 8.9, "centre_eV": -2.36, "lower_mark_eV": -3.6, "upper_mark_eV": -1.2}, "Al 3p": {"electrons_per_atom": 2.3, "centre_eV": -3.49, "lower_mark_eV": -7.3, "upper_mark_eV": -0.7}}, "states_at_the_fermi_level_per_eV_per_atom": 0.37, "mean_states_per_eV_per_atom_in_ranges_from_the_fermi_level": {"−1.5 to 0 eV": 0.64, "−0.3 to 0 eV": 0.46, "0 to 0.3 eV": 0.37, "0 to 1.5 eV": 0.38}, "shares_at_the_fermi_level_percent": {"Hf 5d": 37, "Al 3p": 29, "Ni 3d": 23, "the rest": 11}, "states_at_the_fermi_level_per_eV_per_atom_of_its_element": {"Hf 5d": 0.69, "Ni 3d": 0.28, "Al 3p": 0.22}}, "structure": {"cell": {"a": 3.982, "b": 23.62, "c": 6.316}, "sites": [["Hf", "4a", 0, 0.0217, 0], ["Hf", "4a", 0, 0.3271, 0.043], ["Ni", "4a", 0, 0.1084, 0.7481], ["Ni", "4a", 0, 0.2737, 0.5552], ["Ni", "4a", 0, 0.4532, 0.7774], ["Al", "4a", 0, 0.0975, 0.3638], ["Al", "4a", 0, 0.2076, 0.8459], ["Al", "4a", 0, 0.2127, 0.2562], ["Al", "4a", 0, 0.3753, 0.5157], ["Al", "4a", 0, 0.4466, 0.1673]], "relaxed_in": "r²SCAN", "starting_structure": "a calculated one from the Alexandria database"}, "ground_state": {"method": "r²SCAN", "program": "our DFT code", "energy_above_hull_meV_per_atom": 53, "magnetic_order": "none"}, "notes_on_the_results": {"notes": ["Within 1.5 eV of the Fermi level the density of states, per eV and atom and averaged over about 0.1 eV, is highest (0.88) at −1.35 eV. Within 1.5 eV of the Fermi level it is lowest (0.25) at +0.90 eV."]}, "run_times": {"this_property": ["Our DFT code, r²SCAN single point with density of states (20 atoms, 486 k-points, 3,179-point k-mesh for the density of states): 4.2 min on 16 vCPUs (AMD EPYC)."]}}